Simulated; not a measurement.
{"formula": "Co3Ni4Rh2", "space_group": "C2/m", "property": "magnetic ground state among collinear orders", "method": {"name": "r²SCAN", "program": "dft", "known_error": "On metals of V to Ni other than oxides and halides in our tests, it told rightly whether a magnet has a net moment or is an antiferromagnet in 82 of 96, made strong magnets' net moments 14% too large on average, and gave moments to 13 of 22 that have no magnetic order. Its competing phases and elements may have used any of our builds. Put on one zero, their energies agreed within 0.13 meV per atom in nine of ten, but about one magnetic run in fifty ended in another state."}, "notes": ["The moments are spins alone, and a site's is that within a sphere whose radius is about 0.4 of its atom's shortest bond.", "A label such as Co1 counts that element's sites, in the structure's order.", "Moments that are too large can reverse the polarisation's sign, as they do in iron.", "r²SCAN puts the magnetic metals Cr, Fe and Co too low in energy beside many of their compounds, so one that has been made can seem unstable, most of all where that element is among its competing phases.", "In our tests r²SCAN made most magnetic metals' net moments too large, a few by over half. A weak moment can be several times too large, and even a large one may not be real."], "caution": "Some of these results are doubtful; see the notes after them.", "structure": {"cell": {"a": 8.07, "b": 3.59, "c": 7.606, "beta": 109.92}, "sites": [["Co", "2a", 0, 0, 0], ["Co", "4i", 0.3393, 0, 0.4473], ["Ni", "4i", 0.0004, 0, 0.3357], ["Ni", "4i", 0.3324, 0, 0.1115], ["Rh", "4i", 0.3318, 0, 0.7741]], "relaxed_in": "r²SCAN", "starting_structure": "a calculated one from the Alexandria database"}, "values": {"magnetic_order": "ferromagnetic", "kind_of_order_is_decided_in_this_method": true, "net_moment_μB_per_formula_unit": 10.89, "magnetisation_T": 1.22, "site_moments_μB": {"Co1": 2.11, "Co2": 2.09, "Ni1": 0.86, "Ni2": 0.89, "Rh": 0.91}, "spin_polarisation_at_fermi_level_percent": -68, "list_of_orders": [{"order": "parallel spins", "energy_meV_per_magnetic_atom": 0}, {"order": "spins opposed in none of the Co2–Co2 pairs at 2.44 Å, none of the Co2–Ni1 pairs at 2.48 Å, none of the Ni2–Ni2 pairs at 2.52 Å and all of the Co1–Ni2 pairs at 2.52 Å (0.6 μB on Rh)", "energy_meV_per_magnetic_atom": 86}, {"order": "spins opposed in all of the Co2–Co2 pairs at 2.44 Å, half of the Co2–Ni1 pairs at 2.48 Å, none of the Ni2–Ni2 pairs at 2.52 Å and none of the Co1–Ni2 pairs at 2.52 Å", "energy_meV_per_magnetic_atom": 113}]}, "ground_state": {"method": "r²SCAN", "program": "dft", "energy_above_hull_meV_per_atom": 20}, "notes_on_the_results": {"notes": ["By their coarse meshes of k-points, the list's energies can be several meV off.", "The polarisation is averaged over about 0.1 eV, and is negative since it favours the minority spin.", "This is the lowest state found from 44 collinear starts. The list's distances and energies, per Co or Ni atom, are from rougher runs with fewer k-points, on the structure relaxed from parallel spins. With the two compared states relaxed and with the full k-points, the best other state lies 93 meV per Co or Ni atom higher. The list leaves out further states, from +95 up.", "The ground state leaves out spin–orbit coupling, which is strong on Rh, and can change or remove the moments, and with them the order and any gap."]}}